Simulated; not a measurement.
{"formula": "Ni5Cu", "space_group": "P-6m2", "property": "magnetic moments under pressure", "method": {"name": "r²SCAN, from cells of slightly less and more volume with the shape and atoms relaxed, at 0 K", "program": "dft", "known_error": "In our tests of r²SCAN on three strongly magnetic metals, the net moment's fall with pressure was within 12% of the measured one in two of them, but three times too small in YFe₂, and in 29 crystals whose d ln m/d ln V was 1 or more, another meta-GGA found no magnetic order in half, and typically differed by a factor of two in the rest."}, "notes": ["The remaining notes are on the crystal's structure and ground state.", "r²SCAN can give a metal moments that are too large, or that the real one lacks, and can choose the wrong order."], "caution": "The crystal's structure or ground state is in some doubt; see the notes after the results.", "structure": {"cell": {"a": 2.464, "c": 12.216}, "sites": [["Ni", "1a", 0, 0, 0], ["Ni", "2g", 0, 0, 0.3291], ["Ni", "2h", "1/3", "2/3", 0.1658], ["Cu", "1d", "1/3", "2/3", 0.5]], "relaxed_in": "r²SCAN", "starting_structure": "a calculated one from the Alexandria database"}, "values": {"log_moment_slope_with_log_volume": 1.29, "hydrostatic_bulk_modulus_GPa": 197}, "ground_state": {"method": "r²SCAN", "program": "dft", "energy_above_hull_meV_per_atom": 49, "magnetic_order": "antiferromagnetic", "kind_of_order_is_decided_in_this_method": false}, "notes_on_the_results": {"notes": ["With 2% less and more volume (steps of 0.02 in ln V), and the shape and atoms relaxed, in the same magnetic order, the pressure changes by +4.13 and −3.76 GPa, which is a bulk modulus of 197 GPa. Each 1% of volume changes a by 0.33% and c by 0.34%.", "The integral of the spin density's size, which is 0.74 μB per atom, changes by −2.79% when squeezed and by +2.38% when stretched, so d ln m/d ln V is 1.29.", "The remaining notes are on the crystal's structure and ground state.", "Another structure of this formula, one from Alexandria in space group P4/mmm, lies 25 meV per atom below the crystal.", "The magnetic order is undecided, since the lowest states are too close to rank with confidence."]}, "run_times": {"this_property": ["r²SCAN relaxation in a fixed cell, 5 runs (12 atoms, 800 k-points, spin-polarised): from 54 s (1 step) to 2.5 min (3 steps) on 16 vCPUs (Intel Xeon), summing to 7.9 min."]}}